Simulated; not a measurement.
{"formula": "Ti2Sn3O10", "space_group": "Cmm2", "property": "Raman spectrum", "method": {"name": "harmonic modes at Γ, from force constants, Born charges and Raman tensors by perturbation theory in r²SCAN, with Placzek's formula for a powder's areas at 532 nm and 300 K, off resonance", "program": "The DFT code, with our own scripts for the modes, their symmetries and their areas", "known_error": "In our tests on 40 insulators, half of 110 measured Raman lines were met within 1.4%, and nine in ten within 7%; the line of largest area was the one that is measured strongest in 8 of 10 crystals (whose spectra we took from memory), and no efficiency was set against a measured one."}, "notes": ["Strongest means of largest area. Widths aren't calculated, and a narrow line may stand taller.", "Only a few kinds of bond are examined in naming a mode's motion, so it may also stretch others.", "Polar modes are given at their transverse frequencies, with only the Raman area that is scattered within about 15 cm⁻¹ of those. Their longitudinal and oblique waves scatter at other frequencies, and are left out of the lines, the total and the shares.", "Stability away from Γ wasn't calculated.", "The values leave out spin–orbit coupling.", "The remaining notes are on the crystal's structure and ground state.", "The gap in r²SCAN is typically 20 to 30% too narrow, by our tests."], "caution": "Some of these results are doubtful; see the notes after them.", "structure": {"cell": {"a": 6.634, "b": 6.643, "c": 15.552}, "sites": [["Ti", "2a", 0, 0, 0], ["Ti", "2a", 0, 0, 0.1942], ["Ti", "2a", 0, 0, 0.5923], ["Ti", "2b", 0, 0.5, 0.4989], ["Sn", "2a", 0, 0, 0.3975], ["Sn", "2a", 0, 0, 0.7962], ["Sn", "2b", 0, 0.5, 0.0977], ["Sn", "2b", 0, 0.5, 0.2973], ["Sn", "2b", 0, 0.5, 0.692], ["Sn", "2b", 0, 0.5, 0.8984], ["O", "4d", 0.297, 0, 0.1965], ["O", "4d", 0.2971, 0, 0.9987], ["O", "4d", 0.3008, 0, 0.5899], ["O", "4d", 0.3058, 0, 0.7954], ["O", "4d", 0.3085, 0, 0.4012], ["O", "4e", 0, 0.1869, 0.0973], ["O", "4e", 0, 0.1912, 0.2928], ["O", "4e", 0, 0.191, 0.6906], ["O", "4e", 0, 0.1909, 0.9018], ["O", "4e", 0, 0.1989, 0.5008]], "relaxed_in": "r²SCAN", "starting_structure": "a calculated one from the Materials Project"}, "values": {"lines_allowed_by_symmetry": 87, "strongest_line_cm-1": 428, "strongest_line_percent_of_area": 19, "strongest_line_efficiency_1e-9_per_cm_per_sr": 140, "total_efficiency_1e-9_per_cm_per_sr": 780, "lines": [{"frequency_cm-1": 35, "symmetry": "B2", "area_percent_of_strongest": null, "kinetic_energy_and_motion": "Ti 76%, Sn 20%"}, {"frequency_cm-1": 66, "symmetry": "B1", "area_percent_of_strongest": "<1", "kinetic_energy_and_motion": "Ti 68%, Sn 25%"}, {"frequency_cm-1": 76, "symmetry": "B2", "area_percent_of_strongest": "<1", "kinetic_energy_and_motion": "Sn 75%"}, {"frequency_cm-1": 82, "symmetry": "B1", "area_percent_of_strongest": 1, "kinetic_energy_and_motion": "Sn 81%"}, {"frequency_cm-1": 94, "symmetry": "B2", "area_percent_of_strongest": "<1", "kinetic_energy_and_motion": "Sn 63%, Ti 23%"}, {"frequency_cm-1": 107, "symmetry": "B1", "area_percent_of_strongest": "<1", "kinetic_energy_and_motion": "Sn 71%, Ti 18%"}, {"frequency_cm-1": 112, "symmetry": "B2", "area_percent_of_strongest": "<1", "kinetic_energy_and_motion": "Sn 54%, Ti 43%"}, {"frequency_cm-1": 128, "symmetry": "B1", "area_percent_of_strongest": "<1", "kinetic_energy_and_motion": "Sn 89%"}, {"frequency_cm-1": 132, "symmetry": "A2", "area_percent_of_strongest": 3, "kinetic_energy_and_motion": "O 100%"}, {"frequency_cm-1": 144, "symmetry": "A1", "area_percent_of_strongest": 5, "kinetic_energy_and_motion": "Sn 73%, Ti 20%"}, {"frequency_cm-1": 166, "symmetry": "A2", "area_percent_of_strongest": "<1", "kinetic_energy_and_motion": "O 100%"}, {"frequency_cm-1": 168, "symmetry": "A1", "area_percent_of_strongest": 2, "kinetic_energy_and_motion": "Sn 79%, O 19%"}, {"frequency_cm-1": 174, "symmetry": "B2", "area_percent_of_strongest": 4, "kinetic_energy_and_motion": "O 39%, Sn 39%, Ti 22%"}, {"frequency_cm-1": 179, "symmetry": "A2", "area_percent_of_strongest": "<1", "kinetic_energy_and_motion": "O 100%"}, {"frequency_cm-1": 186, "symmetry": "A1", "area_percent_of_strongest": 3, "kinetic_energy_and_motion": "Sn 54%, Ti 23%, O 23%"}, {"frequency_cm-1": 196, "symmetry": "B1", "area_percent_of_strongest": 3, "kinetic_energy_and_motion": "Sn 37%, O 34%, Ti 29%"}, {"frequency_cm-1": 197, "symmetry": "B2", "area_percent_of_strongest": 1, "kinetic_energy_and_motion": "Sn 86%"}, {"frequency_cm-1": 222, "symmetry": "A1", "area_percent_of_strongest": 4, "kinetic_energy_and_motion": "Sn 89%"}, {"frequency_cm-1": 225, "symmetry": "B2", "area_percent_of_strongest": 2, "kinetic_energy_and_motion": "O 52%, Sn 41%"}, {"frequency_cm-1": 234, "symmetry": "B1", "area_percent_of_strongest": "<1", "kinetic_energy_and_motion": "Sn 62%, O 27%"}, {"frequency_cm-1": 235, "symmetry": "B2", "area_percent_of_strongest": 2, "kinetic_energy_and_motion": "O 69%, Sn 16%"}, {"frequency_cm-1": 235, "symmetry": "B1", "area_percent_of_strongest": 2, "kinetic_energy_and_motion": "O 44%, Sn 43%"}, {"frequency_cm-1": 243, "symmetry": "B1", "area_percent_of_strongest": "<1", "kinetic_energy_and_motion": "O 79%, Sn 19%"}, {"frequency_cm-1": 250, "symmetry": "A2", "area_percent_of_strongest": "<1", "kinetic_energy_and_motion": "O 100%"}, {"frequency_cm-1": 252, "symmetry": "A1", "area_percent_of_strongest": 2, "kinetic_energy_and_motion": "Ti 63%, Sn 27%"}, {"frequency_cm-1": 256, "symmetry": "A2", "area_percent_of_strongest": "<1", "kinetic_energy_and_motion": "O 100%"}, {"frequency_cm-1": 259, "symmetry": "B1", "area_percent_of_strongest": 1, "kinetic_energy_and_motion": "O 84%"}, {"frequency_cm-1": 263, "symmetry": "B2", "area_percent_of_strongest": "<1", "kinetic_energy_and_motion": "O 77%, Sn 18%"}, {"frequency_cm-1": 272, "symmetry": "B2", "area_percent_of_strongest": "<1", "kinetic_energy_and_motion": "O 55%, Sn 30%"}, {"frequency_cm-1": 283, "symmetry": "B2", "area_percent_of_strongest": "<1", "kinetic_energy_and_motion": "O 67%, Sn 26%"}, {"frequency_cm-1": 291, "symmetry": "B1", "area_percent_of_strongest": "<1", "kinetic_energy_and_motion": "Ti 62%, Sn 20%, O 18%"}, {"frequency_cm-1": 291, "symmetry": "A1", "area_percent_of_strongest": "<1", "kinetic_energy_and_motion": "Sn 90%"}, {"frequency_cm-1": 293, "symmetry": "B2", "area_percent_of_strongest": "<1", "kinetic_energy_and_motion": "O 90%"}, {"frequency_cm-1": 300, "symmetry": "B1", "area_percent_of_strongest": "<1", "kinetic_energy_and_motion": "O 82%"}, {"frequency_cm-1": 306, "symmetry": "B1", "area_percent_of_strongest": "<1", "kinetic_energy_and_motion": "O 94%"}, {"frequency_cm-1": 323, "symmetry": "B2", "area_percent_of_strongest": 1, "kinetic_energy_and_motion": "Ti 67%, Sn 18%"}, {"frequency_cm-1": 324, "symmetry": "B1", "area_percent_of_strongest": 1, "kinetic_energy_and_motion": "Ti 75%, Sn 17%; stretches Ti–O"}, {"frequency_cm-1": 327, "symmetry": "A2", "area_percent_of_strongest": "<1", "kinetic_energy_and_motion": "O 100%"}, {"frequency_cm-1": 335, "symmetry": "A2", "area_percent_of_strongest": "<1", "kinetic_energy_and_motion": "O 100%"}, {"frequency_cm-1": 335, "symmetry": "B2", "area_percent_of_strongest": 2, "kinetic_energy_and_motion": "Ti 54%, Sn 26%, O 19%"}, {"frequency_cm-1": 336, "symmetry": "A1", "area_percent_of_strongest": 10, "kinetic_energy_and_motion": "Ti 52%, Sn 33%, O 16%"}, {"frequency_cm-1": 338, "symmetry": "B1", "area_percent_of_strongest": 2, "kinetic_energy_and_motion": "Ti 57%, O 24%, Sn 20%"}, {"frequency_cm-1": 349, "symmetry": "A1", "area_percent_of_strongest": 9, "kinetic_energy_and_motion": "Ti 58%, O 24%, Sn 18%; stretches Ti–O"}, {"frequency_cm-1": 355, "symmetry": "A1", "area_percent_of_strongest": 4, "kinetic_energy_and_motion": "O 62%, Sn 19%, Ti 19%; stretches Ti–O and Sn–O"}, {"frequency_cm-1": 375, "symmetry": "A2", "area_percent_of_strongest": "<1", "kinetic_energy_and_motion": "O 100%"}, {"frequency_cm-1": 381, "symmetry": "B2", "area_percent_of_strongest": 5, "kinetic_energy_and_motion": "O 99%; stretches Ti–O"}, {"frequency_cm-1": 383, "symmetry": "A1", "area_percent_of_strongest": 2, "kinetic_energy_and_motion": "Ti 75%"}, {"frequency_cm-1": 397, "symmetry": "A2", "area_percent_of_strongest": 2, "kinetic_energy_and_motion": "O 100%"}, {"frequency_cm-1": 405, "symmetry": "B2", "area_percent_of_strongest": 1, "kinetic_energy_and_motion": "O 92%; stretches Ti–O"}, {"frequency_cm-1": 408, "symmetry": "A2", "area_percent_of_strongest": "<1", "kinetic_energy_and_motion": "O 100%"}, {"frequency_cm-1": 428, "symmetry": "B2", "area_percent_of_strongest": 100, "kinetic_energy_and_motion": "O 100%"}, {"frequency_cm-1": 442, "symmetry": "B1", "area_percent_of_strongest": "<1", "kinetic_energy_and_motion": "O 81%, Ti 17%; stretches Ti–O"}, {"frequency_cm-1": 458, "symmetry": "B1", "area_percent_of_strongest": 38, "kinetic_energy_and_motion": "O 100%; stretches Sn–O"}, {"frequency_cm-1": 461, "symmetry": "B2", "area_percent_of_strongest": 3, "kinetic_energy_and_motion": "O 86%; stretches Ti–O"}, {"frequency_cm-1": 477, "symmetry": "B2", "area_percent_of_strongest": "<1", "kinetic_energy_and_motion": "O 97%; stretches Sn–O and Ti–O"}, {"frequency_cm-1": 478, "symmetry": "B1", "area_percent_of_strongest": 3, "kinetic_energy_and_motion": "O 98%; stretches Sn–O and Ti–O"}, {"frequency_cm-1": 483, "symmetry": "B2", "area_percent_of_strongest": 4, "kinetic_energy_and_motion": "O 97%; stretches Ti–O and Sn–O"}, {"frequency_cm-1": 484, "symmetry": "A1", "area_percent_of_strongest": 14, "kinetic_energy_and_motion": "O 97%; stretches Ti–O"}, {"frequency_cm-1": 486, "symmetry": "B1", "area_percent_of_strongest": 3, "kinetic_energy_and_motion": "O 94%; stretches Sn–O and Ti–O"}, {"frequency_cm-1": 503, "symmetry": "B1", "area_percent_of_strongest": "<1", "kinetic_energy_and_motion": "O 97%; stretches Sn–O"}, {"frequency_cm-1": 507, "symmetry": "B1", "area_percent_of_strongest": "<1", "kinetic_energy_and_motion": "O 96%; stretches Sn–O"}, {"frequency_cm-1": 535, "symmetry": "A1", "area_percent_of_strongest": 1, "kinetic_energy_and_motion": "O 93%; stretches Sn–O"}, {"frequency_cm-1": 538, "symmetry": "B1", "area_percent_of_strongest": "<1", "kinetic_energy_and_motion": "O 96%; stretches Sn–O"}, {"frequency_cm-1": 551, "symmetry": "A1", "area_percent_of_strongest": 9, "kinetic_energy_and_motion": "O 97%; stretches Sn–O"}, {"frequency_cm-1": 552, "symmetry": "B2", "area_percent_of_strongest": 7, "kinetic_energy_and_motion": "O 91%; stretches Sn–O and Ti–O"}, {"frequency_cm-1": 559, "symmetry": "A1", "area_percent_of_strongest": 83, "kinetic_energy_and_motion": "O 99%; stretches Ti–O and Sn–O"}, {"frequency_cm-1": 562, "symmetry": "A1", "area_percent_of_strongest": 44, "kinetic_energy_and_motion": "O 98%; stretches Sn–O and Ti–O"}, {"frequency_cm-1": 563, "symmetry": "B2", "area_percent_of_strongest": 13, "kinetic_energy_and_motion": "O 96%; stretches Sn–O"}, {"frequency_cm-1": 563, "symmetry": "B1", "area_percent_of_strongest": 7, "kinetic_energy_and_motion": "O 96%; stretches Sn–O"}, {"frequency_cm-1": 574, "symmetry": "B2", "area_percent_of_strongest": "<1", "kinetic_energy_and_motion": "O 94%; stretches Sn–O"}, {"frequency_cm-1": 575, "symmetry": "B2", "area_percent_of_strongest": 1, "kinetic_energy_and_motion": "O 94%; stretches Sn–O"}, {"frequency_cm-1": 583, "symmetry": "A1", "area_percent_of_strongest": 3, "kinetic_energy_and_motion": "O 98%; stretches Sn–O and Ti–O"}, {"frequency_cm-1": 584, "symmetry": "B1", "area_percent_of_strongest": 1, "kinetic_energy_and_motion": "O 94%; stretches Sn–O"}, {"frequency_cm-1": 599, "symmetry": "A1", "area_percent_of_strongest": 4, "kinetic_energy_and_motion": "O 95%; stretches Sn–O"}, {"frequency_cm-1": 604, "symmetry": "A1", "area_percent_of_strongest": 8, "kinetic_energy_and_motion": "O 97%; stretches Sn–O"}, {"frequency_cm-1": 607, "symmetry": "A1", "area_percent_of_strongest": 69, "kinetic_energy_and_motion": "O 99%; stretches Sn–O and Ti–O"}, {"frequency_cm-1": 615, "symmetry": "A1", "area_percent_of_strongest": 16, "kinetic_energy_and_motion": "O 96%; stretches Sn–O"}, {"frequency_cm-1": 621, "symmetry": "B1", "area_percent_of_strongest": "<1", "kinetic_energy_and_motion": "O 93%; stretches Sn–O"}, {"frequency_cm-1": 677, "symmetry": "A1", "area_percent_of_strongest": 1, "kinetic_energy_and_motion": "O 88%; stretches Sn–O"}, {"frequency_cm-1": 681, "symmetry": "A1", "area_percent_of_strongest": 1, "kinetic_energy_and_motion": "O 88%; stretches Sn–O"}, {"frequency_cm-1": 694, "symmetry": "A1", "area_percent_of_strongest": 4, "kinetic_energy_and_motion": "O 85%; stretches Sn–O"}, {"frequency_cm-1": 703, "symmetry": "A1", "area_percent_of_strongest": 2, "kinetic_energy_and_motion": "O 90%; stretches Sn–O and Ti–O"}, {"frequency_cm-1": 720, "symmetry": "A1", "area_percent_of_strongest": "<1", "kinetic_energy_and_motion": "O 88%; stretches Sn–O and Ti–O"}, {"frequency_cm-1": 733, "symmetry": "A1", "area_percent_of_strongest": 5, "kinetic_energy_and_motion": "O 84%; stretches Ti–O and Sn–O"}, {"frequency_cm-1": 756, "symmetry": "A1", "area_percent_of_strongest": 2, "kinetic_energy_and_motion": "O 100%; stretches Sn–O"}, {"frequency_cm-1": 769, "symmetry": "A1", "area_percent_of_strongest": 2, "kinetic_energy_and_motion": "O 97%; stretches Ti–O"}, {"frequency_cm-1": 780, "symmetry": "A1", "area_percent_of_strongest": 3, "kinetic_energy_and_motion": "O 99%; stretches Sn–O and Ti–O"}], "optical_modes_by_where_symmetry_allows_them": {"Raman": "10A2", "Raman and infrared": "29A1 + 24B1 + 24B2"}, "mean_electronic_permittivity": 5.03}, "ground_state": {"method": "r²SCAN", "program": "dft", "energy_above_hull_meV_per_atom": 32, "magnetic_order": "none"}, "notes_on_the_results": {"notes": ["Its lines under 50 cm⁻¹ aren't counted among the strongest, in the shares or in the efficiencies. They lie close to the laser's own line, and their areas go nearly as the inverse square of an unsure frequency. As calculated, and in percent of the strongest line above 50 cm⁻¹, the area is 4 at 35 cm⁻¹.", "The line at 559 cm⁻¹ is 83% as strong as the strongest, so a small error could make them change places.", "In the vibration at 428 cm⁻¹, with the largest move of an atom taken as 0.1 Å, the first-order changes of length include −0.08 to +0.08 Å for Ti–O (1.94 to 2.00 Å long, and changing most at 1.99) and −0.08 to +0.08 Å for Sn–O (2.03 to 2.08 Å long, and changing most at 2.08).", "For the three strongest lines above 50 cm⁻¹, the sites with at least 15% of the kinetic energy are: O9 (26%), O7 (23%), O8 (20%) and O10 (19%) in the B2 line at 428 cm⁻¹; O10 (53%) in the A1 line at 559 cm⁻¹; O6 (35%), O2 (27%) and O1 (23%) in the A1 line at 607 cm⁻¹. An element's sites are numbered in the structure's order.", "With a least direct gap of only 2.34 eV in r²SCAN, the Raman strengths are rough, and in our test a gap of 1.2 eV gave ZnO the wrong strongest line. They grow fast as a gap narrows, so any error in the gap shows in them, and a laser of 2.33 eV that is near the real gap, or above it, gives other strengths, by resonance."]}, "run_times": {"this_property": ["r²SCAN DFPT Γ-point phonons, permittivity and Born charges with their ground state (30 atoms, 50 k-points, further k-points of its own for the field's response): 2.7 min on 16 vCPUs (AMD EPYC).", "r²SCAN DFPT Γ-point phonons with their ground state (30 atoms, 196 k-points): 5.3 min on 16 vCPUs (AMD EPYC).", "r²SCAN DFPT Raman tensors and χ⁽²⁾ with their ground state (30 atoms, 50 k-points, further k-points of its own for the field's response): 9.8 min on 16 vCPUs (Intel Xeon 6975P-C).", "Together these used 4.8 vCPU-hours."]}}